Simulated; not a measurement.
{"formula": "Ta3Ir4Ga", "space_group": "Pmmm", "property": "relaxed structure and formation energy", "method": {"name": "r²SCAN", "program": "dft", "known_error": "On alloys and other crystals with few anions or none in our tests, it missed measured formation enthalpies by 0.05 eV per atom and volumes by 1.5% on average. Its competing phases and elements may have used any of our builds. Put on one zero, their energies agreed within 0.13 meV per atom in nine of ten, but about one magnetic run in fifty ended in another state."}, "notes": ["A learned potential took the relaxation's first steps, and DFT finished it. No distortion of lower symmetry was looked for, except any that an order of spins or orbitals brings, so the crystal may be unstable against one.", "The values with spin–orbit coupling rest on a further run, with no atom moved. All the others leave it out.", "The hull is built from a list of measured and predicted phases of these elements, in the same method. Most of those were relaxed by a learned potential and then loosely by DFT, which in a few left the potential's cell as it was.", "In our tests the cohesive energies of 22 transition metals missed by 0.4 eV per atom on average, and a compound carries its elements' errors in proportion.", "The states at the Fermi level are averaged over about 0.1 eV.", "A label such as Ta1 counts that element's sites, in the structure's order.", "The formation energy is relative to bcc Ta, fcc Ir and α-Ga.", "Our list of phases has no other structure of this formula, so none was compared."], "values": {"formation_energy_eV_per_atom": -0.594, "energy_above_hull_meV_per_atom": 70, "cohesive_energy_eV_per_atom": 7.49, "band_gap_eV": 0.0, "states_at_fermi_level_per_eV_per_atom": 0.6, "unenhanced_sommerfeld_coefficient_mJ_per_K2_per_mol_of_atoms": 1.41, "density_g_per_cm3": 18.54, "volume_Å3_per_atom": 15.47, "magnetic_order": "none", "formation_energy_with_spin_orbit_eV_per_atom": -0.592, "band_gap_with_spin_orbit_eV": 0.0, "states_at_fermi_level_with_spin_orbit_per_eV_per_atom": 0.62, "dimensions_of_bonding": 3, "is_polar": false, "nearest_neighbours_Å": {"Ir–Ga": 2.74, "Ta–Ir": 2.76}, "neighbours": {"Ta1": "8 Ir at 2.77 Å and 4 Ta (2 at 2.86 and 2 at 2.95 Å) [cuboctahedron]", "Ta2": "8 Ir (4 at 2.76 and 4 at 2.80 Å), 1 Ga at 2.81 Å and 3 Ta (2 at 2.86 and 1 at 2.95 Å) [cuboctahedron]", "Ir1": "8 Ta (4 at 2.77 and 4 at 2.80 Å) and 4 Ir (2 at 2.86, 1 at 2.89 and 1 at 2.93 Å) [cuboctahedron]", "Ir2": "4 Ga at 2.74 Å, 4 Ta at 2.76 Å and 4 Ir (1 at 2.77, 2 at 2.86 and 1 at 2.93 Å) [cuboctahedron]", "Ga": "8 Ir at 2.74 Å, 2 Ta at 2.81 Å and 2 Ga at 2.86 Å [cuboctahedron]"}, "lowest_mixture_of_other_formulas": [{"formula": "TaIr2", "space_group": "I4_1/amd", "share_of_atoms": 0.375, "formation_energy_eV_per_atom": -0.723, "structure_is_from": "our own calculations"}, {"formula": "TaIrGa", "space_group": "P-62m", "share_of_atoms": 0.375, "formation_energy_eV_per_atom": -0.614, "structure_is_from": "OQMD"}, {"formula": "TaIr", "space_group": "Cmcm", "share_of_atoms": 0.25, "formation_energy_eV_per_atom": -0.652, "structure_is_by_analogy": true}], "energy_above_that_mixture_meV_per_atom": 70}, "structure": {"cell": {"a": 2.859, "b": 3.755, "c": 11.525}, "sites": [["Ta", "1a", 0, 0, 0], ["Ta", "2q", 0, 0, 0.2558], ["Ir", "2t", 0.5, 0.5, 0.1253], ["Ir", "2t", 0.5, 0.5, 0.3797], ["Ga", "1c", 0, 0, 0.5]], "relaxed_in": "r²SCAN", "before_relaxation": {"source": "a calculated one from the Alexandria database", "space_group": "Pmmm", "cell": {"a": 2.879, "b": 3.793, "c": 11.586}, "sites": [["Ta", "1a", 0, 0, 0], ["Ta", "2q", 0, 0, 0.2553], ["Ir", "2t", 0.5, 0.5, 0.1251], ["Ir", "2t", 0.5, 0.5, 0.3797], ["Ga", "1c", 0, 0, 0.5]]}}, "notes_on_the_results": {"notes": ["The TaIr in the mixture lies 11 meV per atom below a measured form, which is in space group Pmma (COD 1523600).", "No lower state came from starting with parallel or opposed spins."]}, "run_times": {"relaxation_and_ground_state": ["The learned potential PET-MAD, first guess at the structure, which DFT may not use (8 atoms): 13 s on 4 vCPUs (AMD EPYC).", "r²SCAN single point, 9 runs (8 atoms): from 12 s (252 k-points, light settings) to 28 s (648 k-points) on 4 vCPUs (Intel Xeon), summing to 3.0 min.", "r²SCAN single point, 4 runs (16 atoms, spin-polarised, light settings): from 6 s (144 k-points) to 11 s (126 k-points) on 16 vCPUs (AMD EPYC), summing to 37 s.", "r²SCAN relaxation, 2 runs (8 atoms): 8 s (330 k-points, 5 steps) and 11 s (648 k-points, 4 steps) on 16 vCPUs (AMD EPYC).", "r²SCAN single point with band energies (8 atoms, 378 k-points, bands at 285 k-points): 9 s on 16 vCPUs (AMD EPYC).", "r²SCAN single point with density of states (8 atoms, 144 k-points, 1,152-point k-mesh for the density of states): 35 s on 4 vCPUs (Intel Xeon).", "r²SCAN+SOC single point with density of states (8 atoms, 144 k-points, 1,152-point k-mesh for the density of states): 25 s on 16 vCPUs (AMD EPYC).", "Together these used 39 vCPU-minutes."]}}